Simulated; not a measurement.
{"formula": "Cs2LiBaBr5", "space_group": "Cmc2_1", "property": "relaxed structure and formation energy", "method": {"name": "r²SCAN+rVV10", "program": "dft"}, "notes": ["A learned potential took the relaxation's first steps, and DFT finished it. No distortion of lower symmetry was looked for, except any that an order of spins or orbitals brings, so the crystal may be unstable against one.", "The hull is built from a list of measured and predicted phases of these elements, in the same method. Most of those were relaxed by a learned potential and then loosely by DFT, which in a few left the potential's cell as it was.", "A label such as Cs1 counts that element's sites, in the structure's order.", "The formation energy is relative to bcc Cs, bcc Li, bcc Ba and solid Br₂.", "Our list of phases has no other structure of this formula, so none was compared.", "The gap of a halide in r²SCAN+rVV10 is typically 25 to 35% too narrow, by our tests."], "structure": {"cell": {"a": 4.785, "b": 19.717, "c": 14.565}, "sites": [["Cs", "4a", 0, 0.1056, 0], ["Cs", "4a", 0, 0.1332, 0.3481], ["Li", "4a", 0, 0.4622, 0.2728], ["Ba", "4a", 0, 0.1862, 0.656], ["Br", "4a", 0, 0.0257, 0.6977], ["Br", "4a", 0, 0.2923, 0.0127], ["Br", "4a", 0, 0.3279, 0.3063], ["Br", "4a", 0, 0.3444, 0.6722], ["Br", "4a", 0, 0.4859, 0.925]], "relaxed_in": "r²SCAN+rVV10", "before_relaxation": {"source": "a calculated one from the Alexandria database", "space_group": "Cmc2_1", "cell": {"a": 4.833, "b": 20.585, "c": 15.352}, "sites": [["Cs", "4a", 0, 0.1067, 0], ["Cs", "4a", 0, 0.1256, 0.3384], ["Li", "4a", 0, 0.4503, 0.2617], ["Ba", "4a", 0, 0.1902, 0.6483], ["Br", "4a", 0, 0.0345, 0.6881], ["Br", "4a", 0, 0.298, 0.0075], ["Br", "4a", 0, 0.3236, 0.2918], ["Br", "4a", 0, 0.3433, 0.6667], ["Br", "4a", 0, 0.4956, 0.9057]]}}, "values": {"formation_energy_eV_per_atom": -2.109, "energy_above_hull_meV_per_atom": 47, "cohesive_energy_eV_per_atom": 3.53, "band_gap_eV": 4.71, "gap_is_direct": true, "least_direct_gap_eV": 4.71, "density_g_per_cm3": 3.91, "volume_Å3_per_atom": 38.17, "magnetic_order": "none", "dimensions_of_bonding": 3, "is_polar": true, "nearest_neighbours_Å": {"Li–Br": 2.44, "Ba–Br": 3.13, "Cs–Br": 3.53}, "neighbours": {"Cs1": "8 Br at 3.53 to 3.92 Å [1 more Br at 4.68 Å]", "Cs2": "8 Br at 3.53 to 3.89 Å", "Li": "4 Br (1 at 2.44, 2 at 2.64 and 1 at 2.69 Å) [LiBr₄, with angles of 99, 104, 110 and 130°]", "Ba": "6 Br at 3.13 to 3.25 Å [BaBr₆ octahedron, angles 78 to 105°]", "Br1": "2 Li at 2.64 Å (130° apart), 1 Ba at 3.22 Å and 2 Cs at 3.82 and 3.87 Å", "Br2": "2 Ba at 3.20 Å (97° apart) and 3 Cs at 3.69 Å", "Br3": "1 Li at 2.69 Å, 2 Ba at 3.25 Å and 3 Cs (1 at 3.89 and 2 at 3.92 Å)", "Br4": "1 Ba at 3.13 Å and 4 Cs (2 at 3.53 and 2 at 3.60 Å)", "Br5": "1 Li at 2.44 Å and 4 Cs (2 at 3.53 and 2 at 3.54 Å)"}, "lowest_mixture_of_other_formulas": [{"formula": "Cs3Li2Br5", "space_group": "Imm2", "share_of_atoms": 0.556, "formation_energy_eV_per_atom": -1.931, "structure_is_from": "the Materials Project"}, {"formula": "CsBa2Br5", "space_group": "P2_1/c", "share_of_atoms": 0.444, "formation_energy_eV_per_atom": -2.438, "structure_is_from": "the Materials Project"}], "energy_above_that_mixture_meV_per_atom": 47}, "notes_on_the_results": {"notes": ["Through its 4 Br, Li shares edges with 2 Ba, and corners with 2 Li (Li–Br–Li 130°). Through its 6 Br, Ba shares edges with 2 Li and 2 Ba. That count leaves out Cs.", "No moments survive from a start with parallel spins.", "The band gap is direct, at the zone-boundary point k = (0, 1, 0). The valence bands are as high at Γ, to within 0.01 eV. Here k is in the reciprocal axes of the conventional cell."], "on_the_method": {"known_error": "On compounds with a large volume per atom in our tests, it missed measured formation enthalpies by 0.06 eV per atom and volumes by 1.7% on average. Its competing phases and elements may have used any of our builds. Put on one zero, their energies agreed within 0.13 meV per atom in nine of ten, but about one magnetic run in fifty ended in another state."}}, "run_times": {"relaxation_and_ground_state": ["The learned potential PET-MAD, first guess at the structure, which DFT may not use (18 atoms): 17 s on 4 vCPUs (AMD EPYC).", "r²SCAN+rVV10 single point (18 atoms, 20 k-points, spin-polarised): 23 s on 16 vCPUs (Intel Xeon).", "r²SCAN+rVV10 relaxation, 2 runs (18 atoms): 8 s (81 k-points, 2 steps) and 41 s (20 k-points, 7 steps) on 16 vCPUs.", "r²SCAN+rVV10 single point with band energies, 2 runs (18 atoms, 20 k-points): 15 s (bands at 8 k-points) and 33 s (bands at 29 k-points) on 16 vCPUs (Intel Xeon).", "Together these used 33 vCPU-minutes."]}}